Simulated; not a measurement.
{"formula": "Rb3Na2US6", "space_group": "C2/m", "property": "orbital make-up of the electronic states", "method": {"name": "r²SCAN+rVV10, with Löwdin's projections of the states", "program": "our DFT code", "known_error": "In our tests on 61 crystals, our DFT code and VASP agreed within 0.05 eV on a centre and 1 point on a share nine times in ten, but another choice of orbitals often changes a share by 10 to 60% of itself, and typically moves a centre by 0.1 eV, or by 0.3 for an early metal's d and 0.7 for a metal's p."}, "notes": ["Our DFT code projects the states on free atoms' orbitals, made orthogonal by Löwdin's method, and our own script averages over energy, so counts and shares are approximate.", "A shell's centre is the mean energy of the middle 80% of its filled states, over all its element's atoms, and its marks are the means around their 10% and 90% points. Its count includes its share of the bonds, so a formally empty shell has one too.", "Energies are from the Fermi level, and states are counted down to −12 eV, or −17 for Rb 4p, U 6d and S 3p. A shell may have gaps between its marks, so its centre is a mean and needn't be a level. Weight in a distant band can pull a mark far out, and the centre too.", "In reality the 5f states of U are much changed by spin–orbit coupling and by correlation, which are left out, so their figures are only a rough guide.", "Densities of states are of both spins, and are converged to about 5%, except beside narrow peaks and in dips. Those at the Fermi level are averaged over about 0.1 eV, so beside a steep edge they take in its tail.", "The empty d shell of Rb isn't projected on, though those of Ca, Sr and Ba are. So the other atoms' figures take in part of that weight, and can read up to about a fifth higher than they would beside one of those three.", "The rest of the states lies in shells that aren't named, such as most elements' outer s, or in no orbital, as between the atoms. Most metals' empty p shells aren't projected on, so their neighbours' counts and shares take in part of that weight.", "The d shell of U is wide enough to take in part of the neighbours' states, so its weight in the filled states and at the Fermi level can be too high.", "These states are calculated without spin–orbit coupling, which would split Rb 4p.", "The remaining notes are on the crystal's structure and ground state.", "r²SCAN+rVV10 can give a metal moments that are too large, or that the real one lacks, and can choose the wrong order."], "values": {"filled_shells": {"Rb 4p": {"electrons_per_atom": 6.0, "centre_eV": -10.18, "lower_mark_eV": -10.9, "upper_mark_eV": -9.8}, "U 6d": {"electrons_per_atom": 2.9, "centre_eV": null, "lower_mark_eV": null, "upper_mark_eV": -1.8}, "U 5f": {"electrons_per_atom": 2.8, "centre_eV": -0.91, "lower_mark_eV": -1.5, "upper_mark_eV": -0.7}, "S 3p": {"electrons_per_atom": 4.7, "centre_eV": -1.28, "lower_mark_eV": -2.3, "upper_mark_eV": -0.3}}, "states_at_the_fermi_level_per_eV_per_atom": 0.79, "mean_states_per_eV_per_atom_in_ranges_from_the_fermi_level": {"−1.5 to 0 eV": 1.2, "−0.3 to 0 eV": 0.92, "0 to 0.3 eV": 0.28, "0 to 1.5 eV": 0.17}, "shares_at_the_fermi_level_percent": {"S 3p": 97, "U 5f": 1, "the rest": 2}, "states_at_the_fermi_level_per_eV_per_atom_of_its_element": {"U 6d": 0.012, "U 5f": 0.053, "S 3p": 1.53}}, "structure": {"cell": {"a": 7.162, "b": 12.369, "c": 7.803, "beta": 107.19}, "sites": [["Rb", "2a", 0, 0, 0], ["Rb", "4g", 0, 0.3188, 0], ["Na", "4h", 0, 0.1652, 0.5], ["U", "2d", 0, 0.5, 0.5], ["S", "4i", 0.276, 0, 0.7025], ["S", "8j", 0.2128, 0.352, 0.6921]], "relaxed_in": "r²SCAN+rVV10", "starting_structure": "a calculated one from the Alexandria database"}, "ground_state": {"method": "r²SCAN+rVV10", "program": "our DFT code", "energy_above_hull_meV_per_atom": 88, "magnetic_order": "ferromagnetic"}, "notes_on_the_results": {"notes": ["Part of U 6d lies far down, among the s bands, which pull its lower mark down to −11.5 eV, and can pull its centre too, which comes out at −4.00 eV, so neither is given as a value.", "Within 1.5 eV of the Fermi level the density of states, per eV and atom and averaged over about 0.1 eV, is highest (2.53) at −0.80 eV. It stays above half of that from −1.23 to −0.63 eV. Unaveraged, it is under 0.002, as in a gap or a very light band, from about +0.23 to +1.28 eV.", "The remaining notes are on the crystal's structure and ground state.", "The ground state's Fermi level lies about 0.2 eV below a gap of about 1.1 eV, with 1 hole between them for every 12 atoms."]}, "run_times": {"this_property": ["Our DFT code, r²SCAN+rVV10 single point with density of states (12 atoms, 180 k-points, 1,089-point k-mesh for the density of states, spin-polarised): 3.2 min on 16 vCPUs (Intel Xeon)."]}}